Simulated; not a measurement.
{"formula": "La2S6O21", "space_group": "P-1", "property": "point defect", "of": {"defect": "O vacancy", "site": ["O", "2i", 0.3284, 0.5854, 0.8731]}, "method": {"name": "r²SCAN supercell at one k-point, searched from several starting structures in PBEsol, corrected for its size, and set against HSE06's band edges", "program": "VASP 6.6.1, with our DFT code for the band edges and the permittivity, and pydefect 0.10.1 for the correction", "known_error": "Seven anion vacancies' levels were 0.6 eV from measured ones on average; formation energies were 0.5 eV off for Schottky and Frenkel pairs, nearly all in halides, and a like calculation of neutral oxygen vacancies was 0.8 eV off."}, "notes": ["Charges from +2 to −2 were calculated, in a supercell of 116 atoms whose images lie 12.0 Å apart. There, at one mean-value k-point, away from Γ, VASP relaxed 14 defect structures with PBEsol, and then, with r²SCAN, the best at each charge that the defect held. A relaxation stops, often at its first step in the second functional, once it is predicted to gain under 4 meV more in the first or 8 meV in the second, and that gain is counted. One that runs out of steps may have up to 50 meV left. The size correction (after Kumagai and Oba) uses a static permittivity of 6.2 to 7.4 by axis. Of three sites it is on the one that is lowest at a charge of +2, by 1.30 and 1.67 eV in PBEsol. Its other charges were started only there, and on another site its levels may differ. Of the 21 sites that O has, only three were calculated.", "The remaining notes are on the crystal's structure and ground state.", "The gap in r²SCAN is typically 20 to 30% too narrow, by our tests."], "caution": "Some of these results are doubtful; see the notes after them.", "structure": {"cell": {"a": 6.745, "b": 10.611, "c": 11.671, "alpha": 91.4, "beta": 97.29, "gamma": 95.63}, "sites": [["La", "2i", 0.1085, 0.0968, 0.2622], ["La", "2i", 0.3224, 0.4115, 0.7239], ["S", "2i", 0.0929, 0.8157, 0.4531], ["S", "2i", 0.146, 0.4452, 0.2331], ["S", "2i", 0.1829, 0.1643, 0.9381], ["S", "2i", 0.1947, 0.6725, 0.9121], ["S", "2i", 0.4215, 0.076, 0.7772], ["S", "2i", 0.4591, 0.7016, 0.542], ["O", "2i", -0.0102, 0.917, 0.1171], ["O", "2i", -0.0068, 0.4997, 0.6998], ["O", "2i", 0.0324, 0.4164, 0.1061], ["O", "2i", 0.0452, 0.81, 0.5701], ["O", "2i", 0.0614, 0.2466, 0.6326], ["O", "2i", 0.1682, 0.9407, 0.4203], ["O", "2i", 0.166, 0.7772, 0.8354], ["O", "2i", 0.2051, 0.1683, 0.0623], ["O", "2i", 0.2077, 0.2883, 0.8886], ["O", "2i", 0.2054, 0.3259, 0.2773], ["O", "2i", 0.2212, 0.7029, 0.0324], ["O", "2i", 0.2389, 0.0105, 0.716], ["O", "2i", 0.2729, 0.7275, 0.4435], ["O", "2i", 0.3173, 0.5326, 0.2162], ["O", "2i", 0.3284, 0.5854, 0.8731], ["O", "2i", 0.3793, 0.0942, 0.9116], ["O", "2i", 0.3679, 0.6214, 0.6235], ["O", "2i", 0.4219, 0.3653, 0.5301], ["O", "2i", 0.4097, -0.0022, 0.2095], ["O", "2i", 0.4481, 0.1765, 0.4115], ["O", "2i", 0.469, 0.2024, 0.7377]], "relaxed_in": "r²SCAN", "starting_structure": "a guess, made by putting other elements into another crystal's structure, and relaxing or resizing it with learned potentials"}, "values": {"stable_charges": null, "transition_levels": null, "formation_energy_with_fermi_level_at_valence_band_top_eV": null, "formation_energy_with_fermi_level_in_mid_gap_eV": null}, "ground_state": {"method": "r²SCAN", "program": "our DFT code", "energy_above_hull_meV_per_atom": 0, "magnetic_order": "none"}, "notes_on_the_results": {"notes": ["The band edges are HSE06's, by our DFT code, 7.3 eV apart. Aligned by the mean electrostatic potential, HSE06's valence-band top lies 0.84 eV below r²SCAN's, and its conduction-band bottom 1.30 eV above r²SCAN's, whose gap is 5.19 eV with the supercell's settings. Unless it is said below, a deep level stays put while those edges move, so its depth changes by that edge's shift.", "The defect's levels aren't settled, since at a charge of −2 a run didn't finish or didn't settle.", "The study goes on without counting those runs of the defect, so none of the numbers below is settled. As the Fermi level rises through the gap, the defect's charge goes from +2 to +1, then 0, then −1, then −2. (+2/+1) lies 1.44 eV above the valence-band top and 5.88 eV below the conduction-band bottom. (+1/0) lies 1.66 eV above the valence-band top and 5.67 eV below the conduction-band bottom. (0/−1) lies 4.44 eV above the valence-band top and 2.89 eV below the conduction-band bottom. (−1/−2) lies 5.45 eV above the valence-band top and 1.88 eV below the conduction-band bottom.", "At a charge of +2, one S atom nearby moves 1.0 Å away from the site, and then has 4 O at 1.40 to 1.68 Å. At a charge of +1, with one unpaired electron and 84% of the atoms' spin on one S and two O, one O atom nearby moves 2.3 Å, into the empty site (so that the vacancy is then on that atom's site), and then has 1 S at 1.44 Å. At a charge of 0, one O atom nearby moves 2.8 Å, to lie between two empty sites, and then has 1 S at 1.45 Å, while one other O atom moves 2.3 Å towards the site. At a charge of −1, with one unpaired electron and 54% of the atoms' spin on one S, one O atom nearby moves 3.0 Å, to lie between two empty sites, and then has 1 S at 1.44 Å, while one other O atom moves 2.4 Å towards the site. At a charge of −2, one O atom nearby moves 3.2 Å, to lie between two empty sites, and then has 1 S at 1.45 Å, while one other O atom moves 2.6 Å towards the site.", "Formation energy, not settled: 0.80 eV with the Fermi level in mid-gap (−2.30 eV at the valence-band top and −3.96 eV at the conduction-band bottom), under the conditions of growth that favour the defect most, with a chemical potential, counted from the element at 0 K, of −1.67 eV for O, in equilibrium with elemental S and solid La₂(SO₄)₃ (structure by analogy). Under the conditions that favour it least, it costs 0.57 eV more. Where the energy is below zero, the defect would form until it had moved the Fermi level.", "At a charge of −1 the defect can capture a hole from the valence-band top, which frees 4.44 eV. Its luminescence isn't settled, since its levels aren't, so these numbers are only for information. The atoms then move, by 6.3 amu^½ Å in mass-weighted distance, and give 1.68 eV to phonons, so the emission peaks at 2.76 eV. Of that relaxation, 0.28 eV is the correction for the cell's size, mostly for the ions' polarisation beyond it. The motion and its forces are only those within the cell. By the forces that set off that motion, the phonons' mean energy is 68 meV, and so the Huang–Rhys factor is 25. That makes the band 0.80 eV wide at half its height in the cold, and 0.86 eV at 300 K. The two states' parabolas cross 1.1 eV up, which is the classical barrier to capture without light. Any error in HSE06's gap passes into these energies.", "At a charge of −2 at least one starting structure didn't settle, or rearranged the whole cell, and is left out. Much of the conduction-band bottom lies on La, whose 4f levels r²SCAN misplaces, so the defect's levels are less sure than usual.", "At a charge of +1 the vacancy has moved from the site that is named to a neighbouring one, which may be of another kind. Only the nearest neighbours are listed, so longer bonds may be left out."]}, "run_times": {"this_property": ["Our DFT code, r²SCAN single point (58 atoms, 12 k-points): 17 s on 16 vCPUs (Intel Xeon).", "Our DFT code, HSE06 single point with band energies (58 atoms, 8 k-points, bands at 2 k-points): 6.4 min on 32 vCPUs (Intel Xeon).", "Our DFT code, r²SCAN single point with band energies (58 atoms, 30 k-points, bands at 4 k-points): 29 s on 16 vCPUs (Intel Xeon).", "Our DFT code, r²SCAN DFPT Γ-point phonons, permittivity and Born charges with their ground state (58 atoms, 12 k-points, further k-points of its own for the field's response): 6.6 min on 16 vCPUs (Intel Xeon).", "pydefect, finite-size charge corrections, 16 runs: 2 to 4 s each on 4 vCPUs, summing to 43 s.", "Its runs, timed or not, include those on the perfect crystal, and any on an element, but not those behind its hull of competing phases."]}}